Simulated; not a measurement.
{"formula": "AgAlSiS4", "space_group": "I-4", "property": "Seebeck coefficient against doping and temperature", "of": {"carriers": "holes"}, "method": {"name": "Boltzmann equation at a constant relaxation time, on r²SCAN's bands with spin–orbit coupling", "program": "The DFT code and BoltzTraP2 26.3.1", "known_error": "In our only tests with gaps over 1 eV in r²SCAN, on three oxides and TiCoSb, whose gaps reach 2.2 eV, it fell short of all 14 measured coefficients, typically by a third."}, "notes": ["BoltzTraP2 interpolated the bands from 261 k-points that symmetry leaves distinct, and misses further points near the edges by about 1 meV.", "Each mass is that of one parabolic band with as many holes and the same conductivity or Seebeck coefficient.", "The values without an axis are for grains of all orientations side by side.", "While one sign of carrier conducts, the coefficient depends on how the relaxation time changes with energy, and not on its length. The second set of values has scattering in proportion to the density of states, which in doped crystals missed measurements by more, nearly always falling short, and sometimes had the wrong sign.", "Doping only moves the Fermi level in the static crystal's bands, which is crude at 10²¹ per cm³. Phonon drag and polarons are left out, and whether the crystal can be so doped or so heated isn't calculated.", "The remaining notes are on the crystal's structure and ground state.", "r²SCAN puts Cu's and Ag's filled d levels too high, so such a compound's gap is typically 0.6 to 1.1 eV too narrow, and can close."], "caution": "Some of these results are doubtful; see the notes after them.", "values": {"net_doping_per_cm3": [1e+18, 1e+19, 1e+20, 1e+21], "seebeck_coefficient_microvolt_per_K": {"300 K": [710, 512, 319, 148], "600 K": [791, 592, 395, 199], "900 K": [815, 616, 418, 218]}, "seebeck_coefficient_with_scattering_by_density_of_states_microvolt_per_K": {"300 K": [608, 411, 223, 97], "600 K": [748, 550, 355, 182], "900 K": [807, 609, 412, 222]}, "seebeck_coefficient_by_axis_microvolt_per_K": {"a": {"300 K": [704, 507, 313, 143], "600 K": [785, 587, 389, 194], "900 K": [810, 612, 414, 214]}, "c": {"300 K": [726, 528, 335, 164], "600 K": [806, 607, 409, 212], "900 K": [825, 627, 428, 227]}}, "conductivity_over_relaxation_time_1e18_per_ohm_m_s": {"300 K": [0.013, 0.13, 1.2, 11], "600 K": [0.01, 0.1, 1.0, 9.5], "900 K": [0.0087, 0.087, 0.87, 8.3]}, "conductivity_over_relaxation_time_by_axis_1e18_per_ohm_m_s": {"a": {"300 K": [0.014, 0.14, 1.4, 12], "600 K": [0.011, 0.11, 1.1, 10], "900 K": [0.0092, 0.092, 0.91, 8.6]}, "c": {"300 K": [0.0093, 0.093, 0.92, 8.8], "600 K": [0.0086, 0.086, 0.85, 8.4], "900 K": [0.0078, 0.078, 0.78, 7.6]}}, "fermi_level_below_the_valence_band_top_eV": {"300 K": [-0.14, -0.08, -0.02, 0.06], "600 K": [-0.35, -0.23, -0.11, 0.02], "900 K": [-0.58, -0.4, -0.22, -0.03]}, "conductivity_mass_in_electron_masses": {"300 K": [2.2, 2.2, 2.3, 2.6], "600 K": [2.8, 2.8, 2.8, 3.0], "900 K": [3.2, 3.2, 3.3, 3.4]}, "seebeck_mass_in_electron_masses": {"300 K": [5.3, 5.4, 5.5, 6.0], "600 K": [5.0, 5.0, 5.0, 4.8], "900 K": [4.0, 4.0, 4.0, 3.7]}, "highest_power_factor_over_relaxation_time_1e10_W_per_m_K2_s": {"300 K": 24, "600 K": 38, "900 K": 39}, "doping_at_that_power_factor_per_cm3": {"300 K": 1e+21, "600 K": 1e+21, "900 K": 1e+21}, "seebeck_coefficient_at_that_power_factor_microvolt_per_K": {"300 K": 148, "600 K": 199, "900 K": 218}, "gap_of_these_bands_eV": 3.33}, "structure": {"cell": {"a": 5.732, "c": 9.427}, "sites": [["Ag", "2a", 0, 0, 0], ["Al", "2b", 0, 0, 0.5], ["Si", "2c", 0, 0.5, 0.25], ["S", "8g", 0.2057, 0.2527, 0.364]], "relaxed_in": "r²SCAN", "starting_structure": "a calculated one from the Alexandria database"}, "ground_state": {"method": "r²SCAN", "program": "dft", "energy_above_hull_meV_per_atom": 7, "magnetic_order": "none"}, "notes_on_the_results": {"notes": ["The bands have a gap of 3.33 eV, against a gap of 3.36 eV without spin–orbit coupling.", "Within 0.3 eV of their top, the valence bands have maxima at a point near k = (0.05, 0.31, 1) (4 valleys, in one spin–orbit branch) and at a point near k = (0.68, 0.06, 0) (4 valleys, in one spin–orbit branch, 0.04 eV lower). Here k is in the reciprocal axes of the conventional cell. Valleys with a barrier of under 15 meV between them count as one. Where the coupling parts the spins, a valley that is named for a point may lie beside it.", "The highest power factor is sought among the dopings of 10¹⁷ to 10²¹ per cm³ that give the coefficient the carriers' own sign, and leave the Fermi level within 0.5 eV of the gap. At 300, 600 and 900 K it is still rising at one of those limits."]}, "run_times": {"this_property": ["r²SCAN+SOC single point with band energies, 3 runs (7 atoms, 4×4×4 k-mesh): from 5 s (bands at 39 k-points) to 34 s (bands at 209 k-points) on 16 vCPUs, summing to 51 s.", "r²SCAN+SOC single point with band energies (7 atoms, 4×4×4 k-mesh, bands at 11 k-points): 20 s on 4 vCPUs (Intel Xeon).", "BoltzTraP2, band interpolation and Boltzmann transport (7 atoms, 16 bands, 261 irreducible k-points): 24 s on 4 vCPUs (AMD EPYC).", "BoltzTraP2, band interpolation and search for valleys (7 atoms, 16 bands, 261 irreducible k-points): 16 s on 4 vCPUs (AMD EPYC).", "Together these used 18 vCPU-minutes."]}}